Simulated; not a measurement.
{"formula": "RbK2CrCl6", "space_group": "P2_1/c", "property": "magnetic ordering temperature, exchange couplings and magnons", "method": {"name": "r²SCAN+U+rVV10 (U = 1 eV on Cr) fit to collinear orders' energies, with a classical Monte Carlo", "program": "The DFT code and UppASD 6.0.2", "known_error": "On oxides and fluorides with a U it was mostly too low, and came within a quarter of the measured ordering temperature for 7 of 9 in our first test but only 1 of 11 in a second, where it gave 0.1 to 2 times the measured one, and it was far too high for a ferromagnetic iodide."}, "notes": ["These values belong to the calculated collinear order, which may well not be the real one, and another order would have others.", "The couplings are from the energies of collinear orders, with the relaxed crystal held. 13 runs were made, in cells of up to 40 atoms. The k-meshes have 12 to 24 points.", "The Curie–Weiss temperature is much rougher than an ordering temperature, and can have the wrong sign where couplings compete.", "A coupling's neighbours are the number of such pairs that an atom of its first site has, on average.", "With the same couplings, quantum spins S would have mean-field and Curie–Weiss temperatures (S + 1)/S times as large as these classical ones.", "With a U the couplings and magnons may still be too strong. Classical spins order too low, which can hide that in the temperature.", "The remaining notes are on the crystal's structure and ground state.", "In our tests on five chlorides and bromides, the gap in r²SCAN with a U was up to 1.5 eV too narrow.", "r²SCAN+U+rVV10 can choose the wrong magnetic order, or give one to a crystal that really has none."], "caution": "The crystal's structure or ground state is in some doubt; see the notes after the results.", "structure": {"cell": {"a": 7.103, "b": 7.744, "c": 12.64, "beta": 125.96}, "sites": [["Rb", "2a", 0, 0, 0], ["K", "4e", 0.2793, 0.0802, 0.7471], ["Cr", "2d", 0.5, 0, 0.5], ["Cl", "4e", 0.1614, 0.0554, 0.2884], ["Cl", "4e", 0.2756, 0.6578, 0.0492], ["Cl", "4e", 0.4331, 0.2409, 0.0751]], "relaxed_in": "r²SCAN+U+rVV10 (U = 1 eV on Cr)", "starting_structure": "a calculated one from the Alexandria database"}, "values": {"curie_temperature_K": 0.42, "mean_field_temperature_K": 0.57, "curie_weiss_temperature_K": 0.57, "model_keeps_the_order": true, "magnon_bandwidth_meV": 0.22, "spin_wave_stiffness_meV_Å2": 0.78, "exchange_stiffness_pJ_per_m": 0.0, "mean_spins_with_what_they_induce_μB": {"Cr": 3.0}, "chief_couplings": [{"pair": "Cr–Cr", "distance_Å": 7.1, "neighbours": 2, "J_meV": -0.01}, {"pair": "Cr–Cr", "distance_Å": 7.26, "neighbours": 4, "J_meV": 0.02}, {"pair": "Cr–Cr", "distance_Å": 7.41, "neighbours": 4, "J_meV": 0.02}]}, "ground_state": {"method": "r²SCAN+U+rVV10", "program": "dft", "energy_above_hull_meV_per_atom": 36, "magnetic_order": "ferromagnetic", "kind_of_order_is_decided_in_this_method": false}, "notes_on_the_results": {"notes": ["They are fitted to E = −Σ J e·e over pairs of unit vectors, so a positive J favours parallel spins. There are 4 couplings, out to 7.7 Å, which take in those of longer bonds. Of the couplings, 1 is too small to tell from none, and taken as none. The fit misses the energies by 0.00 meV per spin, where those energies span 0.17 meV per spin.", "All of one atom's couplings add up to: Cr +0.15 meV.", "In the model this order is stable against every small turn, so no spiral, canting or other order lies lower.", "The magnons are from linear spin-wave theory without anisotropy. Their stiffness is the geometric mean of three principal values that run from 0.40 to 1.4 meV Å².", "The remaining notes are on the crystal's structure and ground state.", "The magnetic order is undecided, since the lowest states are too close to rank with confidence. The spins lie 7.1 Å or more apart and hardly couple, so they would be paramagnetic at all but the lowest temperatures."]}, "run_times": {"this_property": ["r²SCAN+U+rVV10 single point, 13 runs (spin-polarised): from 12 s (20 atoms, 24 k-points) to 36 s (40 atoms, 12 k-points) on 16 vCPUs (Intel Xeon), summing to 5.2 min.", "UppASD, classical Heisenberg Monte Carlo temperature scan with the model's ground state and spin waves (2 spins and 10 couplings per cell, supercells of some thousands of spins): 19 s on 16 vCPUs (AMD EPYC).", "Together these used 88 vCPU-minutes."]}}